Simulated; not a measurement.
{"formula": "Tl2Hg3S4", "space_group": "C2/c", "property": "surface energy and band edges", "of": {"face": "(1 0 0)", "termination": "TlS, with S at 0.93 Å beneath it as cut"}, "method": {"name": "r²SCAN+rVV10 on a slab, with HSE06 for the band edges that are marked so", "program": "dft", "known_error": "In our tests on ten faces, ionisation energies were on average 0.4 eV off in HSE06 and 0.8 in r²SCAN, and up to 1.1 and 1.7 too low (MgO), and seven faces' affinities 0.3 and 0.4 eV off on average, and up to 0.9 and 1.2; the surface energy is untested."}, "notes": ["The cut breaks 9.1 Tl–S (3.03 to 3.16 Å) bonds per nm², besides 4.6 Hg–S (3.12 Å) and 2.3 Tl–Tl (3.46 Å) contacts, for the two new faces together.", "The slab is bare and stoichiometric. A learned potential (PET-OMat) chose its cut and starting positions, from which r²SCAN+rVV10 relaxed it, with its middle held. A reconstruction may have been missed.", "The remaining notes are on the crystal's structure and ground state.", "The gap in r²SCAN+rVV10 is typically 20 to 30% too narrow, by our tests."], "structure": {"cell": {"a": 11.538, "b": 6.734, "c": 12.999, "beta": 114.91}, "sites": [["Tl", "8f", 0.1744, 0.0786, 0.0499], ["Hg", "4e", 0, 0.125, 0.25], ["Hg", "8f", 0.059, 0.3869, 0.6527], ["S", "8f", 0.0888, 0.3516, 0.4265], ["S", "8f", 0.1804, 0.1117, 0.7556]], "relaxed_in": "r²SCAN+rVV10", "starting_structure": "a measured one from the Crystallography Open Database", "slab": {"atoms": 72, "thickness_A": 20.9, "surface_cell": {"a": 6.73, "b": 13.0, "gamma": 90.0}}}, "values": {"surface_energy_J_per_m2": 0.37, "ionisation_energy_eV": 5.56, "electron_affinity_eV": 3.79, "ionisation_energy_hse06_eV": 5.79, "electron_affinity_hse06_eV": 3.47, "gap_at_face_eV": 1.77, "tensile_surface_stress_averaged_over_directions_N_per_m": 0.3, "outer_atoms_move_out_from_slab_middle_A": {"S": 0.11, "Tl": -0.11}}, "ground_state": {"method": "r²SCAN+rVV10", "program": "dft", "energy_above_hull_meV_per_atom": 0, "magnetic_order": "none"}, "notes_on_the_results": {"notes": ["The values leave out spin–orbit coupling, which takes the crystal's gap from 1.77 to 1.76 eV, and can move both band edges."]}, "run_times": {"this_property": ["The learned potential PET-OMat, first guess at the structure, which DFT may not use (18 atoms): 10 s on 4 vCPUs (AMD EPYC).", "The learned potential PET-OMat, screening and relaxations of candidate slabs, 3 runs (at most 128 atoms): from 92 s (1 face) to 10 min (17 faces) on 16 vCPUs, summing to 14 min.", "r²SCAN+rVV10 relaxation in a fixed cell (18 atoms, 9 k-points, cell with vacuum, 5 steps): 22 s on 4 vCPUs (AMD EPYC 9R45).", "r²SCAN+rVV10 relaxation in a fixed cell (36 atoms, 9 k-points, cell with vacuum, 5 steps): 4 s on one H100 GPU.", "r²SCAN+rVV10 single point, 4 runs: from 10 s (18 atoms, 9 k-points, cell with vacuum) to 48 s (36 atoms, 9 k-points, cell with vacuum) on 4 vCPUs, summing to 1.8 min.", "r²SCAN+rVV10 single point with band energies, 4 runs (cell with vacuum): from 24 s (36 atoms, 9 k-points, bands at 20 k-points) to 77 s (72 atoms, 6 k-points, bands at 14 k-points) on 16 vCPUs (AMD EPYC), summing to 3.8 min.", "r²SCAN+rVV10 single point with band energies (18 atoms, 24 k-points, bands at 1 k-point): 29 s on 4 vCPUs (Intel Xeon).", "HSE06 single point with band energies (18 atoms, 24 k-points, bands at 3 k-points): 19 s on 16 vCPUs (AMD EPYC).", "r²SCAN+rVV10 single point, 3 runs: from 18 s (18 atoms, 4 k-points, cell with vacuum) to 40 s (36 atoms, 2 k-points, cell with vacuum) on 4 vCPUs (Intel Xeon), summing to 76 s.", "r²SCAN+rVV10 single point, 8 runs (cell with vacuum): from 14 s (36 atoms, 2 k-points) to 29 s (72 atoms, 6 k-points) on 16 vCPUs, summing to 3.2 min.", "HSE06 single point, 4 runs (cell with vacuum): from 31 s (18 atoms, 4 k-points) to 73 s (36 atoms, 2 k-points) on 16 vCPUs, summing to 3.8 min.", "r²SCAN+rVV10 relaxation in a fixed cell, 6 runs (6 k-points, cell with vacuum): from 36 s (36 atoms, 8 steps) to 91 s (54 atoms, 7 steps) on 16 vCPUs, summing to 5.8 min.", "r²SCAN+rVV10 single point with band energies (18 atoms, 15 k-points, bands at 1 k-point): 8 s on 4 vCPUs (AMD EPYC 9R14).", "Together these used 8.4 vCPU-hours and 4 s of an H100.", "These runs were for 4 cuts of its faces together."]}}